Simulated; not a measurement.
{"material": "amorphous Ti₆₅Ga₁₃La₁₂Hf₁₀ oxide", "nominal_atomic_percent": {"Ga": 4.52, "Hf": 3.48, "La": 4.17, "O": 65.22, "Ti": 22.61}, "how_its_cells_were_made": "The learned potential PET-MAD-S 1.6 cooled 6 melts of about 102 atoms (starting temperature 3000 to 3400 K) at 66 to 74 K/ps, with its pressure corrected to DFT's, to 45% of their starting temperature, and then to 300 K in a few ps. VASP, in r²SCAN+rVV10 without spin, then relaxed each glass's atoms and volume at 0 K. Springs kept the hot anions from pairing. So fast a quench leaves more disorder than a real glass has, and the composition may really crystallise or unmix.", "cell": "Number 5 of 6. One cell's values scatter about the glass's.", "atoms_in_the_cell": {"Ga": 4, "Hf": 4, "La": 4, "O": 66, "Ti": 23}, "structure": {"method": "A learned potential's quench, last relaxed in r²SCAN+rVV10 by our DFT code.", "cubic_cell_side_angstrom": 10.556, "positions_angstrom": {"Ga": [[0.14, 6.91, 6.84], [2.83, 8.29, 3.63], [9.74, 2.24, 0.99], [3.69, 8.42, 0.37]], "Hf": [[3.95, 1.05, 9.07], [3.73, 0.78, 2.36], [4.55, 6.43, 5.62], [2.71, 8.82, 7.78]], "La": [[8.08, 2.24, 6.96], [2.28, 3.71, 1.09], [6.38, 8.88, 9.7], [2.21, 1.5, 5.63]], "O": [[6.74, 9.14, 4.94], [1.89, 0.13, 1.53], [0.26, 6.2, 5.08], [3.52, 4.49, 4.96], [8.19, 8.04, 8.34], [3.84, 0.19, 7.06], [3.67, 1.78, 0.41], [2.73, 6.8, 4.75], [2.55, 10.2, 3.8], [2.01, 10.45, 9.2], [4.67, 7.94, 3.87], [0.34, 8.29, 8.22], [1.29, 4.4, 8.67], [0.64, 1.94, 10.33], [7.23, 8.24, 2.28], [6.69, 6.93, 6.54], [8.25, 6.58, 4.27], [8.74, 3.99, 5.48], [0.5, 8.55, 0.39], [9.93, 10.29, 9.19], [9.41, 9.35, 3.53], [9.87, 6.77, 2.26], [6.95, 4.36, 7.53], [1.19, 5.81, 0.08], [5.94, 0.78, 9.87], [5.03, 2.56, 8.11], [9.99, 0.29, 1.56], [5.12, 7.27, 0.57], [4.19, 8.32, 6.49], [1.97, 6.74, 7.23], [9.58, 8.22, 5.99], [9.19, 6.46, 10.28], [5.76, 5.49, 4.34], [8.66, 10.4, 6.71], [4.22, 5.43, 7.48], [5.53, 2.05, 2.31], [9.63, 4.14, 0.48], [0.25, 2.8, 2.39], [0.86, 3.54, 4.97], [6.07, 3.72, 10.3], [4.98, 0.17, 4.04], [4.68, 9.66, 1.59], [8.41, 9.12, 0.22], [2.47, 2.23, 8.06], [0.95, 8.31, 3.37], [6.34, 9.61, 7.42], [2.9, 7.45, 9.42], [6.26, 1.17, 5.85], [8.78, 4.23, 2.99], [1.42, 9.8, 6.47], [1.58, 5.4, 2.69], [7.02, 5.53, 1.53], [4.4, 4.71, 1.98], [0.36, 1.02, 4.25], [7.08, 0.13, 2.59], [8.44, 1.72, 4.35], [8.0, 1.94, 0.75], [3.88, 4.88, 9.91], [6.34, 3.25, 4.27], [4.15, 9.49, 9.37], [0.07, 1.45, 7.13], [2.71, 7.74, 1.76], [3.2, 2.55, 3.29], [9.51, 5.82, 7.79], [6.36, 6.11, 9.29], [9.57, 3.35, 8.65]], "Ti": [[0.64, 10.26, 3.08], [8.42, 9.68, 2.02], [7.64, 4.85, 4.36], [0.74, 2.48, 8.51], [5.45, 5.52, 0.57], [5.85, 9.06, 3.07], [6.65, 1.42, 4.0], [9.59, 8.25, 9.65], [0.81, 10.46, 10.53], [5.36, 4.21, 8.53], [5.24, 10.11, 6.02], [1.04, 7.0, 1.46], [7.53, 6.12, 7.92], [9.78, 7.54, 4.12], [10.16, 4.96, 9.38], [10.33, 10.03, 7.32], [8.78, 5.46, 1.47], [7.7, 8.75, 6.42], [6.26, 2.08, 0.55], [2.73, 5.78, 8.69], [9.95, 2.88, 4.02], [1.74, 5.21, 4.46], [4.69, 3.88, 3.59]]}}, "density": {"method": "The volume that VASP's r²SCAN+rVV10 gave after the learned potential's quench.", "known_error": "It was 4% from the measured density (root mean square) in 45 oxide glasses and dense films.", "g_per_cm3": 5.23}, "thermal_conductivity": {"method": "Calculated by the harmonic theory of Allen and Feldman, in r²SCAN+rVV10 without spin, by our plane-wave PAW DFT code. That relaxed the cell's atoms again at its volume, to 0.003 eV/Å, and found its force constants by perturbation theory, at 500 eV and Γ. They were interpolated to 4×4×4 wavevectors, with the long-ranged forces of the Born charges. A mode's diffusivity sums its couplings to the others by the heat flux, and we gave that sum's delta function a Gaussian's standard deviation of 1.2 meV, which is four spacings of the lower half of the modes. The modes have Bose–Einstein statistics, and the structure is frozen at every temperature. Anharmonicity, the long free paths of sound waves, any electrons' heat and a film's interfaces are left out.", "known_error": "It usually reads low, and it failed its check on films. For about 55 bulk oxide glasses at room temperature, it gave a median 0.8 of the measured value, and 0.65 to 1.1 for eight in ten. About a quarter of those were measured as diffusivities, which we multiplied by our own heat capacities. For 19 oxide and nitride films the median was 0.8 too, but that range was 0.5 to 1.6, and it predicted the changes between one laboratory's films no better than assuming none. In–Zn and In–Ga–Zn oxides read 0.45 to 0.75, and no oxide of Hf or Zr could be checked. Other temperatures are nearly unchecked, and the cold values can be much lower still, as Si₃N₄'s was at 100 K.", "at_300_k_w_per_m_k": 1.01, "along_x_y_and_z_at_300_k_w_per_m_k": [1.1, 1.03, 0.889], "by_temperature_w_per_m_k": {"100 K": 0.441, "150 K": 0.652, "200 K": 0.811, "250 K": 0.926, "300 K": 1.01, "400 K": 1.11, "500 K": 1.17, "600 K": 1.21}}, "dielectric_response": {"method": "Perturbation theory in r²SCAN+rVV10 by our DFT code, on a shifted 2×2×2 mesh, with the ions' part from the harmonic modes at Γ. One soft mode can dominate that part in a cell.", "known_error": "These weren't themselves checked against measurements. In 356 oxide cells both constants were a median 2% above those of a method in VASP, whose static constant erred by about 25% against measured oxides. That one was 1.6 to 1.8 times too high for five of nine films with much La or Zr, and only 0.4 to 0.6 of the four highest measured constants, those of Nb₂O₅, SrTa₂O₆, LaLuO₃ and a bismuth borate.", "electronic_dielectric_constant": 5.11, "static_dielectric_constant": 25.3, "mean_born_charges_e": {"Ga": 3.48, "Hf": 5.45, "La": 4.52, "O": -2.56, "Ti": 5.0}}, "run_times": ["r²SCAN+rVV10 relaxation, perturbation theory with a field and Allen–Feldman sums in our DFT code (101 atoms): 626 s on 16 vCPUs (AMD EPYC)."]}